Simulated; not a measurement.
{"formula": "AlNb4Te4Se4", "space_group": "F-43m", "property": "surface energy and band edges", "of": {"face": "(1 1 1)", "terminations": ["Nb, with 3 Se at 1.01 Å beneath it as cut", "Al, with Se at 0.69 Å beneath it as cut"]}, "method": {"name": "r²SCAN+rVV10 on a slab, with HSE06 for the band edges that are marked so", "program": "dft", "known_error": "Magnets with a gap are untested, and on ten faces of other crystals ionisation energies were on average 0.8 eV too low in r²SCAN and 0.4 eV off in HSE06, and up to 1.7 and 1.1 too low."}, "notes": ["The slab was started in the crystal's magnetic order, and no other was tried at the face.", "The band edges given are the crystal's own.", "The surface stress is rough: in our test on one face of a metal, it went from 0.8 to 1.9 N/m with the mesh and the thickness.", "The cut breaks 5.7 Nb–Te (2.99 to 3.02 Å) and 1.9 Al–Te (2.58 Å) bonds per nm², for the two new faces together.", "The slab's two sides differ, so its energy and stress are their means, and any pair of numbers is in the order of the terminations.", "The slab's atoms weren't shaken in DFT, so any distortion that orders the orbitals at the face may have been missed. In our tests with a U on six faces whose ions have a choice of orbitals, shaking lowered two surface energies, by 12 and 23%.", "The slab is bare and stoichiometric. A learned potential (PET-OMat) chose its cut and starting positions, from which r²SCAN+rVV10 relaxed it, with its middle held. A reconstruction may have been missed.", "The values leave out spin–orbit coupling.", "The remaining notes are on the crystal's structure and ground state.", "r²SCAN+rVV10 can choose the wrong magnetic order, or give one to a crystal that really has none."], "caution": "Some of these results are doubtful; see the notes after them.", "structure": {"cell": {"a": 10.976}, "sites": [["Al", "4a", 0, 0, 0], ["Nb", "16e", 0.4024, 0.4024, 0.4024], ["Te", "16e", 0.1353, 0.1353, 0.1353], ["Se", "16e", 0.63, 0.63, 0.63]], "relaxed_in": "r²SCAN+rVV10", "starting_structure": "a calculated one, made by putting other elements into a structure from the Materials Project or the Crystallography Open Database and relaxing it with the learned potential PET-OMat", "slab": {"atoms": 39, "thickness_A": 18.9, "surface_cell": {"a": 7.71, "b": 7.81, "gamma": 60.4}}}, "values": {"mean_surface_energy_J_per_m2": 0.67, "ionisation_energy_eV": [4.09, 5.5], "electron_affinity_eV": [3.7, 5.12], "ionisation_energy_hse06_eV": [4.49, 5.7], "electron_affinity_hse06_eV": [3.59, 4.8], "work_function_eV": [3.91, 5.32], "mean_tensile_surface_stress_averaged_over_directions_N_per_m": 0.1, "outer_atoms_move_out_from_slab_middle_A": [{"Nb": -0.34}, {"Al": -1.38}]}, "ground_state": {"method": "r²SCAN+rVV10", "program": "dft", "energy_above_hull_meV_per_atom": 0, "magnetic_order": "ferromagnetic", "kind_of_order_is_decided_in_this_method": false}, "notes_on_the_results": {"notes": ["Relaxing moves Al atoms by up to 1.4 Å, so the values are of a face that has rearranged, and may no longer end as it was cut.", "The slab has no gap. That may be because its faces have states of their own or charge passes between them, but also because its d or f electrons have filled other orbitals than in the crystal, so all its values are doubtful.", "HSE06 was run on a mesh that is coarse for a slab with no gap, so its band edges are less sure.", "The remaining notes are on the crystal's structure and ground state.", "The magnetic order is undecided, since the orders that were compared may have ended in different structures or states.", "In its magnetic order, a distortion strains the crystal by up to 1.3% and shifts atoms by up to 0.10 Å, which is averaged out in the structure that is given.", "In r²SCAN+rVV10, a gap as narrow as this crystal's is often half the real one, or less."]}, "run_times": {"this_property": ["The learned potential PET-OMat, first guess at the structure, which DFT may not use (13 atoms): 10 s on 4 vCPUs (AMD EPYC).", "The learned potential PET-OMat, screening and relaxations of candidate slabs, 3 runs (at most 96 atoms): from 93 s (1 face) to 3.0 min (8 faces) on 16 vCPUs (AMD EPYC), summing to 6.2 min.", "r²SCAN+rVV10 single point, 17 runs (spin-polarised): from 39 s (26 atoms, 9 k-points, cell with vacuum) to 18 min (78 atoms, 12 k-points, cell with vacuum) on 16 vCPUs, summing to 71 min.", "r²SCAN+rVV10 single point, 2 runs (78 atoms, 35 k-points, spin-polarised, cell with vacuum): 14 to 16 min each on 32 vCPUs (Intel Xeon).", "r²SCAN+rVV10 relaxation in a fixed cell, 7 runs (spin-polarised, cell with vacuum): from 57 s (26 atoms, 9 k-points, 7 steps) to 7.4 min (39 atoms, 25 k-points, 7 steps) on 16 vCPUs, summing to 33 min.", "r²SCAN+rVV10 relaxation in a fixed cell (78 atoms, 15 k-points, spin-polarised, cell with vacuum, 9 steps): 40 min on 32 vCPUs (Intel Xeon).", "r²SCAN+rVV10 single point with band energies (39 atoms, 16 k-points, bands at 16 k-points, spin-polarised, cell with vacuum): 3.3 min on 16 vCPUs (Intel Xeon).", "r²SCAN+rVV10 single point with band energies, 2 runs (13 atoms, bands at 1 k-point, spin-polarised): 24 s (3×3×3 k-mesh) and 35 s (4×4×4 k-mesh) on 4 vCPUs (Intel Xeon).", "HSE06 single point with band energies (13 atoms, 3×3×3 k-mesh, bands at 5 k-points, spin-polarised): 3.4 min on 16 vCPUs (Intel Xeon).", "PBEsol+U single point (13 atoms, 2×2×2 k-mesh, spin-polarised): 8 s on 4 vCPUs (AMD EPYC).", "HSE06 single point, 3 runs (spin-polarised): from 59 s (13 atoms, 3×3×3 k-mesh) to 12 min (26 atoms, 9 k-points, cell with vacuum) on 16 vCPUs, summing to 17 min.", "HSE06 single point (52 atoms, 6 k-points, spin-polarised, cell with vacuum): 15 min on 32 vCPUs (Intel Xeon).", "Together these used 81 vCPU-hours.", "These runs were for 3 cuts of its faces together."]}}